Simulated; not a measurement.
{"formula": "TaCuZn", "space_group": "I4mm", "property": "orbital make-up of the electronic states", "method": {"name": "r²SCAN, with Löwdin's projections of the states", "program": "our DFT code", "known_error": "In our tests on 61 crystals, our DFT code and VASP agreed within 0.05 eV on a centre and 1 point on a share nine times in ten, but another choice of orbitals often changes a share by 10 to 60% of itself, and typically moves a centre by 0.1 eV, or by 0.3 for an early metal's d and 0.7 for a metal's p."}, "notes": ["Our DFT code projects the states on free atoms' orbitals, made orthogonal by Löwdin's method, and our own script averages over energy, so counts and shares are approximate.", "A shell's centre is the mean energy of the middle 80% of its filled states, over all its element's atoms, and its marks are the means around their 10% and 90% points. Its count includes its share of the bonds, so a formally empty shell has one too.", "In our tests against measurement (in arXiv:1505.05245 and arXiv:2007.11150), r²SCAN put the d states of Zn and Cd 1.6 to 3.2 eV too high.", "Energies are from the Fermi level, and states are counted down to −12 eV, or −17 for Ta 5d and Zn 3d. A shell may have gaps between its marks, so its centre is a mean and needn't be a level. Weight in a distant band can pull a mark far out, and the centre too.", "Densities of states are of both spins, and are converged to about 5%, except beside narrow peaks and in dips. Those at the Fermi level are averaged over about 0.1 eV, so beside a steep edge they take in its tail.", "The rest of the states lies in shells that aren't named, such as most elements' outer s, or in no orbital, as between the atoms. Most metals' empty p shells aren't projected on, so their neighbours' counts and shares take in part of that weight.", "These states are calculated without spin–orbit coupling, which would split Ta 5d."], "structure": {"cell": {"a": 2.812, "c": 10.858}, "sites": [["Ta", "2a", 0, 0, 0], ["Cu", "2a", 0, 0, 0.3261], ["Zn", "2a", 0, 0, 0.6823]], "relaxed_in": "r²SCAN", "starting_structure": "a calculated one from the Alexandria database"}, "values": {"filled_shells": {"Ta 5d": {"electrons_per_atom": 4.4, "centre_eV": -2.09, "lower_mark_eV": -5.0, "upper_mark_eV": -0.4}, "Cu 3d": {"electrons_per_atom": 9.7, "centre_eV": -3.3, "lower_mark_eV": -4.3, "upper_mark_eV": -2.2}, "Zn 3d": {"electrons_per_atom": 9.9, "centre_eV": -7.38, "lower_mark_eV": -7.7, "upper_mark_eV": -6.8}}, "states_at_the_fermi_level_per_eV_per_atom": 0.47, "mean_states_per_eV_per_atom_in_ranges_from_the_fermi_level": {"−1.5 to 0 eV": 0.71, "−0.3 to 0 eV": 0.56, "0 to 0.3 eV": 0.41, "0 to 1.5 eV": 0.31}, "shares_at_the_fermi_level_percent": {"Ta 5d": 66, "Cu 3d": 10, "Zn 3d": 1, "the rest": 22}, "states_at_the_fermi_level_per_eV_per_atom_of_its_element": {"Ta 5d": 0.93, "Cu 3d": 0.14, "Zn 3d": 0.019}}, "ground_state": {"method": "r²SCAN", "program": "our DFT code", "energy_above_hull_meV_per_atom": 75, "magnetic_order": "none"}, "notes_on_the_results": {"notes": ["Within 1.5 eV of the Fermi level the density of states, per eV and atom and averaged over about 0.1 eV, is highest (0.86) at −0.55 eV. Within 1.5 eV of the Fermi level it is lowest (0.24) at the upper end of that range."]}, "run_times": {"this_property": ["Our DFT code, r²SCAN single point with density of states (3 atoms, 13×13×13 k-mesh, 24×24×24 k-mesh for the density of states): 63 s on 4 vCPUs (Intel Xeon)."]}}